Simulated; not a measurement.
{"formula": "Nd7S6Cl9", "space_group": "P2/c", "property": "effective masses", "method": {"name": "r²SCAN+rVV10 without spin–orbit coupling or phonons, as the bare bands' conductivity masses, averaged over each edge's carriers at 300 K", "program": "Our DFT code and BoltzTraP2 26.3.1", "known_error": "We have no test with 4f electrons in the core, and in our tests against HSE06 with spin–orbit coupling, r²SCAN's mean masses were 8% off for the electrons of 12 semiconductors and 13% off for the holes of nine, which were mostly too light."}, "notes": ["A carrier's mass is the harmonic mean over directions.", "The distance to the next band is the least at one k-point, among the states within 0.1 eV of the edge.", "Real 4f levels, which are left out, can lie within the gap, and then take the place of a band edge.", "Values are capped at 50 mₑ. A heavier mass is only rough, and the interpolation's noise can make it far too light.", "Coordinates of k are in the reciprocal axes of the conventional cell.", "The remaining notes are on the crystal's structure and ground state.", "Nd is calculated as trivalent, with its 4f electrons held in the core, so their moment and levels are left out. Its PAW file is pslibrary's, regenerated with an added f projector that was set by agreement with VASP.", "The gap in r²SCAN+rVV10 is usually too narrow, but the 4f levels that are left out, above all Pr's and Tb's, can really lie inside a wide gap, and make the real one narrower still."], "structure": {"cell": {"a": 24.327, "b": 6.672, "c": 6.964, "beta": 97.73}, "sites": [["Nd", "2e", 0, 0.2134, 0.25], ["Nd", "4g", 0.1434, 0.1959, 0.8785], ["Nd", "4g", 0.2849, 0.1961, 0.3632], ["Nd", "4g", 0.4231, 0.2186, 0.0082], ["S", "4g", 0.0715, 0.0384, 0.5752], ["S", "4g", 0.2175, 0.0556, 0.6191], ["S", "4g", 0.361, 0.0551, 0.6883], ["Cl", "2f", 0.5, 0.944, 0.25], ["Cl", "4g", 0.0598, 0.4561, 0.9424], ["Cl", "4g", 0.1895, 0.4336, 0.2318], ["Cl", "4g", 0.3207, 0.4185, 0.0345], ["Cl", "4g", 0.4442, 0.3851, 0.3864]], "relaxed_in": "r²SCAN+rVV10", "starting_structure": "a measured one from the Crystallography Open Database"}, "values": {"electron_mass_mₑ": 2.8, "electron_masses_by_direction_mₑ": {"along b": 1.7, "along c": 2.4, "normal to the bc plane": 16}, "electron_density_of_states_mass_mₑ": 2.9, "effective_density_of_conduction_states_at_300_K_per_cm3": 1.2e+20, "conduction_bottom_at": "near k = (0.21, 0.5, −0.18)", "distance_to_the_next_conduction_band_eV": 0.07, "hole_mass_mₑ": 1.3, "hole_masses_by_direction_mₑ": {"along c": 0.43, "along b": "over 50", "normal to the bc plane": "over 50"}, "hole_density_of_states_mass_mₑ": 2.9, "effective_density_of_valence_states_at_300_K_per_cm3": 1.3e+20, "valence_top_at": "zone-boundary point k = (0, 0.5, 0)", "distance_to_the_next_valence_band_eV": 0.12}, "ground_state": {"method": "r²SCAN+rVV10", "program": "our DFT code", "energy_above_hull_meV_per_atom": 27, "magnetic_order_without_4f_moments": "none"}, "notes_on_the_results": {"notes": ["Holes, whose edge lies at the zone-boundary point k = (0, 0.5, 0): 0.43 mₑ along c, 60 along b and 12000 normal to the bc plane, with a harmonic mean of 1.29. Their density-of-states mass, with all bands and valleys, is 2.93 mₑ. At the edge's own wavevector, the next band lies 0.19 eV lower. Among the states within 0.1 eV of the edge, that vertical distance falls to about 0.12 eV."]}, "run_times": {"this_property": ["Our DFT code, r²SCAN+rVV10 single point with band energies, 6 runs (44 atoms, 12 k-points): from 10 s (bands at 1 k-point) to 2.6 min (bands at 320 k-points) on 16 vCPUs (AMD EPYC), summing to 8.5 min.", "BoltzTraP2, band interpolation and Boltzmann transport (44 atoms, 12 bands, 373 irreducible k-points): 2 s on 4 vCPUs (AMD EPYC).", "Together these used 2.3 vCPU-hours."]}}